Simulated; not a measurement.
{"series": "Exchange of X in SeX2 with NH3, in the gas", "what_changes": "the ligand X", "about": "These values are gathered from the members' own records, and the series may have further members that aren't given here. A pair of members is compared in the methods that have both. The methods disagree on it if two put it in opposite orders, each by more than any stated margin, and it's otherwise too close to tell if one is within that margin. Signs are counted likewise. A percentage is null where the mean size is within the margin. Agreement between methods doesn't show that they're right.", "quantities": [{"quantity": "the reaction's enthalpy at 298 K, in kJ/mol", "methods_and_checks": ["Single points, in Gaussian bases, on PBE0-D3(BJ) structures, with shared vibrational and spin–orbit terms. CCSD(T) is in a triple-zeta basis, with MP2's correction to quadruple zeta. A member may never have been made. The check that follows covers only the members that are marked as within it. On 30 measured exchange enthalpies (nearly all the mean, per ligand, of replacing all of a centre's halides, methyls or hydrides with HF or water), ωB97M-V is off by a mean of 5 kJ/mol (11%), and passes the marks that were set beforehand."], "members": [{"member": "SeH2 (X = H)", "ωB97M-V": 105.4, "PBE0-D3(BJ)": 106.4, "r²SCAN-D4": 104.2, "ωB97M(2)": 105.4, "CCSD(T)": 107.5}, {"member": "SeMe2 (X = Me)", "note": "The DFT code warned of the saddle in ωB97M-V (changed spin), so that method's value is less sure. Its own record has more doubts.", "ωB97M-V": 29.2, "PBE0-D3(BJ)": 30.6, "r²SCAN-D4": 27.3, "ωB97M(2)": 29.4, "CCSD(T)": 32.0}, {"member": "SeEt2 (X = Et)", "ωB97M-V": 38.0, "PBE0-D3(BJ)": 39.3, "r²SCAN-D4": 37.1, "ωB97M(2)": 39.0, "CCSD(T)": 42.4}, {"member": "Se(SiMe3)2 (X = SiMe3, trimethylsilyl)", "ωB97M-V": 167.7, "PBE0-D3(BJ)": 173.1, "r²SCAN-D4": 169.1, "ωB97M(2)": 168.8, "CCSD(T)": 171.5}, {"member": "SeF2 (X = F)", "ωB97M-V": -49.0, "PBE0-D3(BJ)": -57.2, "r²SCAN-D4": -50.5, "ωB97M(2)": -51.4, "CCSD(T)": -58.4}, {"member": "SeCl2 (X = Cl)", "ωB97M-V": 1.3, "PBE0-D3(BJ)": 2.2, "r²SCAN-D4": 1.2, "ωB97M(2)": -1.6, "CCSD(T)": -0.5}, {"member": "SeBr2 (X = Br)", "ωB97M-V": 27.2, "PBE0-D3(BJ)": 30.1, "r²SCAN-D4": 27.6, "ωB97M(2)": 26.8, "CCSD(T)": 27.0}, {"member": "SeI2 (X = I)", "ωB97M-V": 62.7, "PBE0-D3(BJ)": 66.4, "r²SCAN-D4": 62.7, "ωB97M(2)": 64.3, "CCSD(T)": 66.0}, {"member": "Se(NMe2)2 (X = NMe2, dimethylamido)", "ωB97M-V": 14.9, "PBE0-D3(BJ)": 15.6, "r²SCAN-D4": 16.4, "ωB97M(2)": 18.0, "CCSD(T)": 19.1}, {"member": "Se(NEtMe)2 (X = NEtMe, ethylmethylamido)", "ωB97M-V": 12.4, "PBE0-D3(BJ)": 13.6, "r²SCAN-D4": 13.7, "ωB97M(2)": 15.9, "CCSD(T)": 16.8}, {"member": "Se(NEt2)2 (X = NEt2, diethylamido)", "ωB97M-V": 11.4, "PBE0-D3(BJ)": 8.9, "r²SCAN-D4": 10.5, "ωB97M(2)": 13.8, "CCSD(T)": 16.9}, {"member": "Se(OMe)2 (X = OMe, methoxo)", "ωB97M-V": -5.2, "PBE0-D3(BJ)": -9.5, "r²SCAN-D4": -2.7, "ωB97M(2)": -2.1, "CCSD(T)": -3.8}, {"member": "Se(OEt)2 (X = OEt, ethoxo)", "ωB97M-V": -3.5, "PBE0-D3(BJ)": -7.4, "r²SCAN-D4": -0.6, "ωB97M(2)": 0.3, "CCSD(T)": -1.2}, {"member": "Se(OiPr)2 (X = OiPr, isopropoxo)", "ωB97M-V": -1.0, "PBE0-D3(BJ)": -5.1, "r²SCAN-D4": 1.2, "ωB97M(2)": 3.0, "CCSD(T)": 1.7}, {"member": "Se(OtBu)2 (X = OtBu, tert-butoxo)", "ωB97M-V": -2.5, "PBE0-D3(BJ)": -6.6, "r²SCAN-D4": 0.2, "ωB97M(2)": 1.5, "CCSD(T)": 0.3}], "agreement": {"margin": 4.0, "all methods": {"on_each_member's_sign": {"agree": 10, "disagree": 0, "too_close_to_tell": 5}, "on_each_pair's_order": {"agree": 91, "disagree": 1, "too_close_to_tell": 13}}, "PBE0-D3(BJ) against ωB97M-V": {"on_each_member's_sign": {"agree": 11, "disagree": 0, "too_close_to_tell": 4}, "on_each_pair's_order": {"agree": 94, "disagree": 0, "too_close_to_tell": 11}, "mean_difference": -0.573, "mean_absolute_difference_as_percent_of_the_mean_size": 8.6, "mean_absolute_difference_in_changes_between_members_as_percent_of_their_mean_size": 7.9}, "r²SCAN-D4 against ωB97M-V": {"on_each_member's_sign": {"agree": 10, "disagree": 0, "too_close_to_tell": 5}, "on_each_pair's_order": {"agree": 91, "disagree": 0, "too_close_to_tell": 14}, "mean_difference": 0.56, "mean_absolute_difference_as_percent_of_the_mean_size": 4.0, "mean_absolute_difference_in_changes_between_members_as_percent_of_their_mean_size": 3.6}, "ωB97M(2) against ωB97M-V": {"on_each_member's_sign": {"agree": 10, "disagree": 0, "too_close_to_tell": 5}, "on_each_pair's_order": {"agree": 92, "disagree": 0, "too_close_to_tell": 13}, "mean_difference": 1.47, "mean_absolute_difference_as_percent_of_the_mean_size": 6.3, "mean_absolute_difference_in_changes_between_members_as_percent_of_their_mean_size": 4.8}, "CCSD(T) against ωB97M-V": {"on_each_member's_sign": {"agree": 10, "disagree": 0, "too_close_to_tell": 5}, "on_each_pair's_order": {"agree": 92, "disagree": 0, "too_close_to_tell": 13}, "mean_difference": 1.89, "mean_absolute_difference_as_percent_of_the_mean_size": 9.6, "mean_absolute_difference_in_changes_between_members_as_percent_of_their_mean_size": 6.5}}}, {"quantity": "the saddle point's enthalpy over the separate reactants at 298 K, in kJ/mol", "methods_and_checks": ["Single points, in Gaussian bases, on PBE0-D3(BJ) structures, with shared vibrational and spin–orbit terms. CCSD(T) is in a triple-zeta basis, with MP2's correction to quadruple zeta. A member may never have been made. The check that follows covers only the members that are marked as within it. A check on 9 measured activation energies (of β-hydride elimination from alkyls of B, Al and Ga, and of the decay of SiH4, Si2H6 and GeH4) missed its marks, as only 5 gave a saddle in PBE0. With ωB97M-V added for such saddles, 9 of the same cases give one, and ωB97M-V is off by a mean of 10 kJ/mol (6.3%), and most on Si2H6, whose saddle lies under its products. Its changes between like molecules are 83% off, and too few are clear for a verdict. Any complex of the two reactants isn't calculated here. Where a Lewis acid meets a base such as NH3 or H2O, the barrier from their complex can be higher by 100 kJ/mol or more."], "members": [{"member": "SeH2 (X = H)", "ωB97M-V": 304.5, "PBE0-D3(BJ)": 282.7, "r²SCAN-D4": 282.1, "ωB97M(2)": 309.9, "CCSD(T)": 312.6}, {"member": "SeMe2 (X = Me)", "note": "PBE0-D3(BJ) gave no saddle here that could be followed down to both sides, so for this barrier the structures and vibrations of the saddle and the reactants are ωB97M-V's. The DFT code warned of the saddle in ωB97M-V (changed spin), so that method's value is less sure. The DFT code warned of the saddle in ωB97M(2) (changed spin), so that method's value is less sure. The DFT code warned of the saddle in r²SCAN-D4 (changed spin, unstable start), so that method's value is less sure.", "ωB97M-V": 366.7, "PBE0-D3(BJ)": 346.2, "r²SCAN-D4": 332.1, "ωB97M(2)": 371.9, "CCSD(T)": 365.2}, {"member": "Se(SiMe3)2 (X = SiMe3, trimethylsilyl)", "ωB97M-V": 399.3, "PBE0-D3(BJ)": 371.0, "r²SCAN-D4": 367.5, "ωB97M(2)": 401.2, "CCSD(T)": 396.6}, {"member": "SeF2 (X = F)", "ωB97M-V": 96.0, "PBE0-D3(BJ)": 79.5, "r²SCAN-D4": 70.2, "ωB97M(2)": 99.3, "CCSD(T)": 98.7}, {"member": "SeCl2 (X = Cl)", "ωB97M-V": 13.2, "PBE0-D3(BJ)": -0.6, "r²SCAN-D4": -4.9, "ωB97M(2)": 12.1, "CCSD(T)": 14.0}, {"member": "SeBr2 (X = Br)", "ωB97M-V": 31.0, "PBE0-D3(BJ)": 19.3, "r²SCAN-D4": 15.0, "ωB97M(2)": 29.1, "CCSD(T)": 29.5}, {"member": "SeI2 (X = I)", "ωB97M-V": 67.6, "PBE0-D3(BJ)": 56.3, "r²SCAN-D4": 52.0, "ωB97M(2)": 66.1, "CCSD(T)": 68.0}, {"member": "Se(NMe2)2 (X = NMe2, dimethylamido)", "note": "PBE0-D3(BJ) gave no saddle here that could be followed down to both sides, so for this barrier the structures and vibrations of the saddle and the reactants are ωB97M-V's.", "ωB97M-V": 140.3, "PBE0-D3(BJ)": 125.9, "r²SCAN-D4": 116.6, "ωB97M(2)": 138.4, "CCSD(T)": 135.3}, {"member": "Se(NEt2)2 (X = NEt2, diethylamido)", "note": "PBE0-D3(BJ) gave no saddle here that could be followed down to both sides, so for this barrier the structures and vibrations of the saddle and the reactants are ωB97M-V's.", "ωB97M-V": 138.0, "PBE0-D3(BJ)": 122.4, "r²SCAN-D4": 115.5, "ωB97M(2)": 136.9, "CCSD(T)": 135.9}, {"member": "Se(OMe)2 (X = OMe, methoxo)", "ωB97M-V": 135.0, "PBE0-D3(BJ)": 119.0, "r²SCAN-D4": 109.7, "ωB97M(2)": 138.3, "CCSD(T)": 137.2}, {"member": "Se(OEt)2 (X = OEt, ethoxo)", "ωB97M-V": 137.5, "PBE0-D3(BJ)": 122.1, "r²SCAN-D4": 113.7, "ωB97M(2)": 141.0, "CCSD(T)": 139.5}, {"member": "Se(OiPr)2 (X = OiPr, isopropoxo)", "note": "PBE0-D3(BJ) gave no saddle here that could be followed down to both sides, so for this barrier the structures and vibrations of the saddle and the reactants are ωB97M-V's.", "ωB97M-V": 140.4, "PBE0-D3(BJ)": 125.3, "r²SCAN-D4": 118.2, "ωB97M(2)": 144.1, "CCSD(T)": 142.5}, {"member": "Se(OtBu)2 (X = OtBu, tert-butoxo)", "note": "PBE0-D3(BJ) gave no saddle here that could be followed down to both sides, so for this barrier the structures and vibrations of the saddle and the reactants are ωB97M-V's.", "ωB97M-V": 151.2, "PBE0-D3(BJ)": 137.8, "r²SCAN-D4": 131.3, "ωB97M(2)": 155.0, "CCSD(T)": 153.3}], "agreement": {"margin": 4.0, "all methods": {"on_each_member's_sign": {"agree": 12, "disagree": 1}, "on_each_pair's_order": {"agree": 69, "disagree": 0, "too_close_to_tell": 9}}, "PBE0-D3(BJ) against ωB97M-V": {"on_each_member's_sign": {"agree": 12, "disagree": 0, "too_close_to_tell": 1}, "on_each_pair's_order": {"agree": 70, "disagree": 0, "too_close_to_tell": 8}, "mean_difference": -16.4, "mean_absolute_difference_as_percent_of_the_mean_size": 10.1, "mean_absolute_difference_in_changes_between_members_as_percent_of_their_mean_size": 3.8}, "r²SCAN-D4 against ωB97M-V": {"on_each_member's_sign": {"agree": 12, "disagree": 1}, "on_each_pair's_order": {"agree": 70, "disagree": 0, "too_close_to_tell": 8}, "mean_difference": -23.2, "mean_absolute_difference_as_percent_of_the_mean_size": 14.2, "mean_absolute_difference_in_changes_between_members_as_percent_of_their_mean_size": 4.8}, "ωB97M(2) against ωB97M-V": {"on_each_member's_sign": {"agree": 13, "disagree": 0}, "on_each_pair's_order": {"agree": 69, "disagree": 0, "too_close_to_tell": 9}, "mean_difference": 1.74, "mean_absolute_difference_as_percent_of_the_mean_size": 1.8, "mean_absolute_difference_in_changes_between_members_as_percent_of_their_mean_size": 2.5}, "CCSD(T) against ωB97M-V": {"on_each_member's_sign": {"agree": 13, "disagree": 0}, "on_each_pair's_order": {"agree": 69, "disagree": 0, "too_close_to_tell": 9}, "mean_difference": 0.585, "mean_absolute_difference_as_percent_of_the_mean_size": 1.6, "mean_absolute_difference_in_changes_between_members_as_percent_of_their_mean_size": 2.8}}}]}